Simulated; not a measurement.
{"formula": "Fe2(SeO3)3", "space_group": "P6_3/m", "property": "vacancy", "of": {"defect": "O vacancy", "site": ["O", "12i", 0.1781, 0.7599, 0.5706], "charge": 0}, "method": {"name": "r²SCAN+U (U = 2.5 eV on Fe) supercell, relaxed in a fixed cell", "program": "dft", "known_error": ""}, "notes": ["It is in an antiferromagnetic supercell of 84 atoms that repeats every 10.8 Å.", "With a U, the energy of elemental O has a shift that is fitted to measured formation enthalpies.", "In the compound the chemical potential of O is at most its element's, and wherever it is lower, the vacancy costs less by as much.", "Only the neutral defect was calculated, though in a crystal with a gap a charged one may cost less.", "An element's sites are numbered in the order in which the structure lists them.", "The remaining notes are on the crystal's structure and ground state.", "In our tests on oxides, the gap in r²SCAN with a U missed measured ones by 0.5 eV on average, and was about as often too wide as too narrow.", "r²SCAN+U can choose the wrong magnetic order, or give one to a crystal that really has none."], "caution": "Some of these results are doubtful; see the notes after them.", "values": {"formation_energy_with_its_atom_put_in_its_element_eV": 2.55, "element_as": "O₂'s fitted energy", "change_of_net_moment_muB": 0.0}, "structure": {"cell": {"a": 7.942, "c": 7.371}, "sites": [["Fe", "4f", "1/3", "2/3", 0.0467], ["Se", "6h", 0.3056, 0.0331, 0.25], ["O", "6h", 0.1203, 0.5221, 0.25], ["O", "12i", 0.1781, 0.7599, 0.5706]], "relaxed_in": "r²SCAN+U (U = 2.5 eV on Fe)", "starting_structure": "a measured one from the Crystallography Open Database"}, "ground_state": {"method": "r²SCAN+U", "program": "dft", "energy_above_hull_meV_per_atom": 0, "magnetic_order": "antiferromagnetic"}, "notes_on_the_results": {"notes": ["Of the sites that DFT relaxed, the cheapest is O2.", "Relaxing moves the nearest atoms: 1 Se by 0.50 Å inwards; 1 Fe by 0.02 Å outwards. The distances that shorten by 0.4 Å or more, to under 3.6 Å, are 1 Fe–Se from 3.44 to 2.88 Å, 1 O–Se from 3.81 to 3.39 Å and 1 O–O from 3.99 to 3.48 Å.", "The crystal's gap in r²SCAN+U is 2.71 eV, and the vacancy leaves 2.0 electrons in it, about 1.1 eV above the valence band.", "Taken as a simple anion's, the vacancy frees two electrons. A U can hold them on single atoms, so relaxations were started with them on chosen atoms, and with none chosen. In the lowest, no single atom with a U takes up much of them. Every start ended in that state. Other placements may be lower.", "A learned potential (PET-OMat) gave DFT its first guesses, and found no other low minimum by pushing the atoms around this vacancy. Also relaxed: O1, 0.34 eV higher (its largest move is Fe's 0.18 Å and its highest filled level lies about 1.7 eV above the valence band)."]}, "run_times": {"this_property": ["The learned potential PET-OMat, relaxations of a supercell with a vacancy (83 atoms, 2 defect positions): 3.9 min on 16 vCPUs (AMD EPYC).", "r²SCAN+U relaxation in a fixed cell, 7 runs (9 k-points, spin-polarised): from 57 s (84 atoms, 5 steps) to 11 min (83 atoms, 14 steps) on 16 vCPUs, summing to 37 min.", "r²SCAN+U single point (28 atoms, 3×3×3 k-mesh, spin-polarised): 39 s on 4 vCPUs (Intel Xeon).", "r²SCAN+U single point, 2 runs (spin-polarised): 28 s (28 atoms, 81 k-points) and 2.6 min (83 atoms, 3×3×3 k-mesh) on 16 vCPUs (Intel Xeon).", "Together these used 12 vCPU-hours.", "Its runs, timed or not, include those on the perfect crystal, but not any shared ones behind its element's energy."]}}